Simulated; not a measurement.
{"formula": "FeSb2Se4", "space_group": "C2/m", "property": "lattice thermal conductivity", "of": {"temperature_K": 600}, "method": {"name": "the phonons' Boltzmann equation with three-phonon, four-phonon and isotope scattering but none by spins, and wave-like tunnelling between branches, on forces from r²SCAN+rVV10", "program": "The DFT code, phono3py 4.13 and FourPhonon 1.3, with our own scripts for the force constants", "known_error": "In our tests near 300 K, some in PBEsol, crystals that were too anharmonic for this method or had imaginary modes came out at 0.3 to 4 times the measured value."}, "notes": ["The crystal is taken as perfectly ordered, and any mixing of its elements on one kind of site, as in a solid solution, would usually lower the conductivity, and greatly if their masses differ widely.", "The forces are those of the antiferromagnetic state that was calculated, at 0 K. Heat that the spins carry is left out, and so is their scattering of phonons. That scattering would lower the lattice's part, above all where the spins are disordered. In our test at 300 K, MnF₂, MnO and MnTe, and NiO and Fe₂O₃ with a U, came out at 0.7 to 1.4 times their measured conductivities, but Cr₂O₃ at 3.4 times.", "An element's sites are numbered in the order in which the structure lists them.", "Wavevectors q are in the reciprocal axes of the conventional cell.", "The values leave out spin–orbit coupling.", "The remaining notes are on the crystal's structure and ground state.", "Without a U, the gap in r²SCAN+rVV10 of a compound with moments on an open d shell can be several times too narrow.", "r²SCAN+rVV10 can choose the wrong magnetic order, or give one to a crystal that really has none."], "caution": "Some of these results are doubtful; see the notes after them.", "values": {"conductivity_W_per_m_K": null}, "structure": {"cell": {"a": 12.862, "b": 3.981, "c": 15.284, "beta": 115.06}, "sites": [["Fe", "2a", 0, 0, 0], ["Fe", "2d", 0, 0.5, 0.5], ["Sb", "4i", 0.1472, 0, 0.3767], ["Sb", "4i", 0.2225, 0, 0.8689], ["Se", "4i", 0.153, 0, 0.5512], ["Se", "4i", 0.1551, 0, 0.1693], ["Se", "4i", 0.3877, 0, 0.0438], ["Se", "4i", 0.4861, 0, 0.3264]], "relaxed_in": "r²SCAN+rVV10", "starting_structure": "a calculated one from the Open Quantum Materials Database"}, "ground_state": {"method": "r²SCAN+rVV10", "program": "dft", "energy_above_hull_meV_per_atom": 39, "magnetic_order": "antiferromagnetic"}, "notes_on_the_results": {"notes": ["The conductivity isn't settled, since in displacements as large as thermal motion's at 600 K the cubic forces are 30.9% of the harmonic ones, and we trust force constants of the lattice at rest only up to 30%. The fitted force constants give no imaginary phonon.", "Its phonons' widths are on average 10.0% of their frequencies, where we trust this perturbation theory only up to 8%. Much of the heat would pass by tunnelling between modes, which this method overestimates in a crystal of weakly bound layers, chains or molecules. The solution itself came to 0.70 W/(m K), as a mean over directions. That and the figures below may be far off, and count as no values. In our tests, crystals that were too anharmonic mostly came out at 0.4 to 0.9 times their measured conductivities, but CuI at 4 times. The force constants were fitted to the forces in 50 randomly displaced supercells, with Born charges found by perturbation theory with PBEsol+U, on the crystal as relaxed in that, with a U of 3.5 eV on Fe.", "By direction, the solution came to 0.63 W/(m K) along a, 1.13 along b and 0.40 along c, and its principal values are 0.32, 0.64 and 1.13. The lowest lies 6° from the normal to a and b. The lowest isn't settled, since much of it is tunnelling between modes, which this method overestimates across weakly bound layers or chains.", "The heat capacity is 1.62 MJ/(m³ K). In displacements as large as classical thermal motion's, the cubic forces are 31% of the harmonic ones. The strongest bonds set that figure, which says little of a loosely held atom. Over all the modes, most of which carry little heat, the phonons' widths are on average 10.0% of their frequencies. Four-phonon collisions make 17% of the scattering of those that carry the heat.", "Half of the heat is carried by phonons below 34 cm⁻¹, and nine tenths below 102, in a spectrum that reaches 238. Half is carried by free paths of over 4.3 nm, in modes that hold 2.0% of the heat capacity. Half is carried by phonons that are faster than 1.6 km/s, and half by those that live longer than 2.5 ps. These medians follow whichever modes still carry the heat, so more scattering can raise them.", "By frequency, in steps of 20 cm⁻¹ from zero, the shares of the heat are 22, 37, 20, 7, 5, 3 and 3%, with 4% above 140. By branch, counted from the lowest at each wavevector, the first 6 carry 20, 15, 15, 13, 8 and 5%, and the other 36 together 25%.", "These are the 8 modes with the largest shares of the heat on this mesh of 450 wavevectors, each with its number of equivalent wavevectors, its frequency, speed and lifetime, and their joint share: branch 3 at q = (0, 1/15, 0), ×2, 20 cm⁻¹, 3.5 km/s, 8.6 ps, 2.1%; branch 4 at q = (1/5, 0, 2/15), ×2, 22 cm⁻¹, 2.7 km/s, 9.5 ps, 1.9%; branch 2 at q = (1/5, 1/15, −1/5), ×4, 13 cm⁻¹, 1.7 km/s, 19 ps, 1.9%; branch 4 at q = (1/5, 0, −1/5), ×2, 17 cm⁻¹, 2.9 km/s, 9.3 ps, 1.6%; branch 3 at q = (0, 0, 1/3), ×2, 12 cm⁻¹, 1.5 km/s, 23 ps, 1.5%; branch 2 at q = (1/5, 1/15, 2/15), ×4, 16 cm⁻¹, 1.7 km/s, 11 ps, 1.4%; branch 5 at q = (1/5, 1/15, 2/15), ×4, 32 cm⁻¹, 3.2 km/s, 3.0 ps, 1.3%; branch 1 at q = (1/5, 1/15, −1/5), ×4, 11 cm⁻¹, 1.6 km/s, 12 ps, 1.1%. The modes nearest Γ also stand for the longer waves that the mesh misses, so their shares, and those of the lowest frequencies, depend on the mesh. The four-phonon rates are sampled at random, so the lifetime and share of a mode that is scattered mostly that way can be far off.", "It would be 15% higher without four-phonon scattering, the same with one isotope of each element, and 2% lower by relaxation times, which treat every collision as resisting the flow. Tunnelling between modes gives 38% of it, or 0.27 W/(m K), which is left out of the shares of the heat above. Our own correction for the longest sound waves, which phono3py's mesh samples poorly, gives 6% of the conductivity. In grains of 100 nm, whose walls scatter every phonon, it is 0.66 W/(m K), or 94% as much. Of the heat in those grains, tunnelling aside, half is carried below 37 cm⁻¹ and nine tenths below 108, and the lowest three branches carry 48%. Tunnelling isn't calculated again for the mean values without four-phonon scattering, with one isotope of each element and in grains, but is held at 0.27 W/(m K).", "By the fitted force constants, the lowest optical mode at Γ is 9 cm⁻¹, moving the atoms mostly along b, with 48% of its kinetic energy on Se (15% on Se1 and 13% on Se4) and 43% on Sb (27% on Sb2 and 16% on Sb1); and the lowest mode of the waves that double the cell, at q = (0, 0, 1/2), is 5 cm⁻¹, moving the atoms mostly along b, with 47% of its kinetic energy on Sb (46% on Sb2) and 44% on Se (23% on Se2 and 21% on Se3). Under 40 cm⁻¹ the fit can be off by tens of cm⁻¹, and can hide a weak instability.", "At 600 K its phonons are strongly damped. Heat then also shifts their frequencies, which is left out, and can change the value by a third or more.", "In its harmonic spectrum, by frozen waves, a mode at Γ or on the zone's boundary is too soft, beside the calculation's noise, to be sure of its frequency or that it's real."]}, "run_times": {"this_property": ["Drawing of randomly displaced supercells: 2 s on 4 vCPUs (AMD EPYC).", "r²SCAN+rVV10 single point, 54 runs (spin-polarised): from 3.6 min (84 atoms, 2×2×2 k-mesh) to 61 min (140 atoms, 2×2×2 k-mesh) on 16 vCPUs (AMD EPYC), summing to 9.1 h.", "PBEsol+U single point, 2 runs (28 atoms, 18 k-points, spin-polarised): 38 to 44 s each on 4 vCPUs (AMD EPYC).", "PBEsol+U single point (28 atoms, 96 k-points, spin-polarised): 46 s on 16 vCPUs (AMD EPYC).", "PBEsol+U search for the lowest filling of the orbitals (28 atoms, 4 k-points, spin-polarised, light settings): 10 min on 4 vCPUs (AMD EPYC).", "PBEsol+U relaxation, 2 runs (28 atoms, spin-polarised): 39 s (60 k-points, 2 steps) and 51 s (32 k-points, 8 steps) on 16 vCPUs (AMD EPYC).", "PBEsol+U single point with band energies, 3 runs (28 atoms, 60 k-points, spin-polarised): from 52 s (bands at 32 k-points) to 1.7 min (bands at 86 k-points) on 16 vCPUs (AMD EPYC), summing to 3.6 min.", "PBEsol+U DFPT permittivity and Born charges with their ground state, 2 runs (28 atoms, spin-polarised): 44 min (40 k-points, 384-point k-mesh for the field's response in a reduced basis) and 4.2 h (160 k-points) on 32 vCPUs (Intel Xeon).", "phono3py and FourPhonon, phonon Boltzmann transport with three-phonon scattering and randomly sampled four-phonon processes, after a fit of force constants to given forces (14 atoms, 450 three-phonon q-points): 4.2 min on 16 vCPUs (Intel Xeon).", "Together these used 307 vCPU-hours."]}}